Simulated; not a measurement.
{"material": "amorphous In₄₇Zn₂₇W₁₆Ga₁₀ oxide", "nominal_atomic_percent": {"Ga": 3.84, "In": 18.04, "O": 61.61, "W": 6.14, "Zn": 10.36}, "how_its_cells_were_made": "The learned potential PET-MAD-S 1.6 cooled 6 melts of about 100 atoms (starting temperature 3000 to 3400 K) at 66 to 76 K/ps, with its pressure corrected to DFT's, to 45% of their starting temperature, and then to 300 K in a few ps. VASP, in r²SCAN+rVV10 without spin, then relaxed each glass's atoms and volume at 0 K. Springs kept the hot anions from pairing. So fast a quench leaves more disorder than a real glass has, and the composition may really crystallise or unmix.", "cell": "Number 6 of 6. One cell's values scatter about the glass's.", "atoms_in_the_cell": {"Ga": 3, "In": 17, "O": 62, "W": 7, "Zn": 11}, "structure": {"method": "A learned potential's quench, last relaxed in r²SCAN+rVV10 by our DFT code.", "cubic_cell_side_angstrom": 11.073, "positions_angstrom": {"Ga": [[9.93, 0.32, 3.85], [0.11, 7.59, 0.81], [10.77, 5.9, 7.7]], "In": [[9.1, 8.34, 9.58], [6.24, 7.35, 3.3], [1.34, 2.1, 3.93], [7.02, 0.06, 2.58], [6.14, 2.9, 7.83], [4.9, 9.08, 8.95], [7.54, 2.36, 4.84], [1.51, 7.95, 8.56], [7.24, 0.36, 9.94], [3.45, 5.4, 8.36], [10.91, 2.63, 6.63], [4.45, 10.43, 0.79], [8.98, 5.45, 4.93], [7.23, 6.09, 8.46], [4.14, 9.96, 4.3], [1.14, 9.38, 3.08], [3.98, 1.9, 9.94]], "O": [[3.74, 5.22, 6.18], [0.18, 7.58, 6.98], [6.55, 10.56, 8.11], [10.42, 1.83, 4.78], [3.42, 1.4, 0.82], [7.36, 5.98, 6.22], [3.41, 10.41, 7.39], [1.48, 7.34, 2.12], [7.24, 9.15, 3.13], [1.38, 5.72, 8.43], [5.85, 10.08, 5.57], [6.59, 10.62, 0.6], [1.81, 2.87, 5.94], [10.49, 9.05, 1.69], [4.85, 0.02, 2.77], [10.38, 9.6, 4.31], [3.92, 4.09, 9.97], [4.73, 8.44, 0.03], [6.06, 3.49, 5.84], [0.77, 0.43, 2.88], [0.3, 0.53, 10.89], [3.13, 2.95, 3.41], [6.46, 2.07, 3.07], [5.16, 7.22, 5.4], [10.21, 1.65, 8.37], [5.92, 5.8, 10.14], [4.05, 2.09, 7.62], [5.82, 5.1, 3.96], [0.99, 0.65, 6.9], [2.35, 8.97, 4.75], [0.51, 3.94, 3.04], [7.92, 3.98, 8.81], [2.46, 9.73, 1.41], [2.0, 1.39, 9.04], [9.12, 10.37, 9.9], [3.24, 0.71, 5.11], [3.35, 5.94, 0.77], [9.25, 6.52, 8.59], [4.35, 10.86, 9.83], [0.13, 7.87, 10.14], [10.39, 3.98, 10.23], [5.54, 5.06, 7.74], [8.7, 1.78, 10.76], [3.53, 7.56, 8.45], [8.39, 7.6, 0.36], [8.43, 3.88, 3.8], [9.07, 0.39, 2.25], [8.1, 0.29, 4.74], [10.83, 6.37, 4.35], [8.07, 4.35, 0.78], [10.14, 4.59, 6.54], [10.62, 5.96, 1.54], [8.63, 9.49, 6.68], [5.24, 3.59, 1.26], [7.49, 1.46, 6.84], [0.57, 9.91, 8.6], [6.09, 2.1, 9.7], [4.33, 8.15, 3.07], [6.85, 8.09, 9.06], [8.31, 6.74, 3.35], [5.99, 6.19, 1.53], [2.39, 5.72, 3.88]], "W": [[8.75, 3.5, 10.38], [0.75, 5.69, 3.05], [5.6, 5.44, 5.72], [0.41, 0.54, 9.07], [4.87, 5.11, 0.37], [7.3, 10.66, 6.43], [2.83, 0.9, 6.85]], "Zn": [[3.35, 7.83, 1.37], [10.42, 8.91, 6.05], [4.49, 2.03, 2.49], [3.06, 4.03, 4.91], [8.63, 6.08, 1.5], [3.28, 7.27, 4.56], [6.51, 7.77, 0.09], [6.92, 3.88, 2.45], [9.04, 8.61, 2.97], [1.75, 0.52, 1.13], [9.75, 10.69, 0.66]]}}, "density": {"method": "The volume that VASP's r²SCAN+rVV10 gave after the learned potential's quench.", "known_error": "It was 4% from the measured density (root mean square) in 45 oxide glasses and dense films.", "g_per_cm3": 6.31}, "thermal_conductivity": {"method": "Calculated by the harmonic theory of Allen and Feldman, in r²SCAN+rVV10 without spin, by our plane-wave PAW DFT code. That relaxed the cell's atoms again at its volume, to 0.003 eV/Å, and found its force constants by perturbation theory, at 500 eV and Γ. They were interpolated to 4×4×4 wavevectors, with the long-ranged forces of the Born charges. A mode's diffusivity sums its couplings to the others by the heat flux, and we gave that sum's delta function a Gaussian's standard deviation of 0.97 meV, which is four spacings of the lower half of the modes. The modes have Bose–Einstein statistics, and the structure is frozen at every temperature. Anharmonicity, the long free paths of sound waves, any electrons' heat and a film's interfaces are left out.", "known_error": "It usually reads low, and it failed its check on films. For about 55 bulk oxide glasses at room temperature, it gave a median 0.8 of the measured value, and 0.65 to 1.1 for eight in ten. About a quarter of those were measured as diffusivities, which we multiplied by our own heat capacities. For 19 oxide and nitride films the median was 0.8 too, but that range was 0.5 to 1.6, and it predicted the changes between one laboratory's films no better than assuming none. In–Zn and In–Ga–Zn oxides read 0.45 to 0.75, and no oxide of Hf or Zr could be checked. Other temperatures are nearly unchecked, and the cold values can be much lower still, as Si₃N₄'s was at 100 K.", "at_300_k_w_per_m_k": 0.623, "along_x_y_and_z_at_300_k_w_per_m_k": [0.633, 0.622, 0.613], "by_temperature_w_per_m_k": {"100 K": 0.374, "150 K": 0.476, "200 K": 0.544, "250 K": 0.591, "300 K": 0.623, "400 K": 0.663, "500 K": 0.685, "600 K": 0.698}}, "dielectric_response": {"method": "Perturbation theory in r²SCAN+rVV10 by our DFT code, on a shifted 2×2×2 mesh, with the ions' part from the harmonic modes at Γ. One soft mode can dominate that part in a cell.", "known_error": "These weren't themselves checked against measurements. In 356 oxide cells both constants were a median 2% above those of a method in VASP, whose static constant erred by about 25% against measured oxides. That one was 1.6 to 1.8 times too high for five of nine films with much La or Zr, and only 0.4 to 0.6 of the four highest measured constants, those of Nb₂O₅, SrTa₂O₆, LaLuO₃ and a bismuth borate.", "electronic_dielectric_constant": 4.05, "static_dielectric_constant": 14.2, "mean_born_charges_e": {"Ga": 2.99, "In": 3.31, "O": -2.03, "W": 5.16, "Zn": 2.2}}, "run_times": ["r²SCAN+rVV10 relaxation, perturbation theory with a field and Allen–Feldman sums in our DFT code (100 atoms): 744 s on 16 vCPUs (Intel Xeon)."]}